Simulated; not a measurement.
{"formula": "BaZnAsF", "space_group": "P4/nmm", "property": "point defect", "of": {"defect": "interstitial H"}, "method": {"name": "r²SCAN supercell at one k-point, searched from several starting structures in PBEsol, relaxed in VASP, given its energies by single points in our DFT code, corrected for its size, and set against HSE06's band edges", "program": "VASP 6.6.1 for the supercells' structures, with our DFT code for their energies, our DFT code for the band edges and the permittivity, and pydefect 0.10.1 for the correction", "known_error": "Hydrogen's levels were 0.07 eV from measured ones on average in eight semiconductors; formation energies were 0.5 eV off for Schottky and Frenkel pairs, nearly all in halides, and a like calculation of neutral oxygen vacancies was 0.8 eV off. All those tests but the oxygen vacancies' had VASP's energies for the supercells, and not our DFT code's. The cells weren't relaxed again in our DFT code, which would usually change the energies only slightly."}, "notes": ["Charges from +1 to −1 were calculated, in a supercell of 48 atoms whose images lie 9.5 Å apart. There, at one mean-value k-point, away from Γ, VASP relaxed ten defect structures with PBEsol, and then, with r²SCAN, the best at each charge that the defect held. A relaxation stops, often at its first step in the second functional, once it is predicted to gain under 4 meV more in the first or 8 meV in the second, and that gain is counted. One that runs out of steps may have up to 50 meV left. The size correction (after Kumagai and Oba) uses a static permittivity of 13.5 to 17.8 by axis.", "H₂ is taken as no richer than at 1000 K and 1 bar, and all else is at 0 K. Steam and hydrogen's other gaseous compounds are counted only as solids at 0 K, so in a crystal that hydrogen reduces easily the true formation energy is higher.", "Only its likeliest places were calculated, so a lower one may have been missed. Only the nearest neighbours are listed, so longer bonds may be left out."], "structure": {"origin_choice": 2, "cell": {"a": 4.234, "c": 9.566}, "sites": [["Ba", "2c", 0.25, 0.25, 0.3366], ["Zn", "2a", 0.75, 0.25, 0], ["As", "2c", 0.25, 0.25, 0.8455], ["F", "2b", 0.75, 0.25, 0.5]], "relaxed_in": "r²SCAN", "starting_structure": "a calculated one from the Materials Project"}, "values": {"host_band_gap_eV": 1.01, "stable_charges": [1, 0], "transition_levels": [{"charges": "+1/0", "above_valence_band_eV": 0.99, "below_conduction_band_eV": 0.01, "kind": "shallow donor"}], "formation_energy_with_fermi_level_at_valence_band_top_eV": {"+1": 0.89, "0": 1.88, "-1": 3.26}, "formation_energy_with_fermi_level_in_mid_gap_eV": 1.39, "growth_for_these_energies": {"favours_the_defect": "most", "chemical_potentials_from_elements_at_0_K_eV": {"H": -0.71}, "in_equilibrium_with": ["H₂ gas at 1000 K and 1 bar"]}}, "ground_state": {"method": "r²SCAN", "program": "our DFT code", "energy_above_hull_meV_per_atom": 0, "magnetic_order": "none"}, "notes_on_the_results": {"notes": ["Aligned by the mean electrostatic potential, HSE06's valence-band top lies 0.23 eV below r²SCAN's, and its conduction-band bottom 0.19 eV above r²SCAN's, whose gap is 0.59 eV with the supercell's settings. Unless it is said below, a deep level stays put while those edges move, so its depth changes by that edge's shift.", "The formation energies and levels are from single points in our DFT code with r²SCAN, at the same k-point, on the structures that VASP relaxed: the perfect cell's and the defect's at charges of +1, 0 and −1. The elements' energies are our DFT code's too, as the chemical potentials are. The structures, the spins, the orbitals that decide which states count and the band masses are VASP's. So are r²SCAN's own gap and band edges above.", "The level (+1/0) is shallow: no deeper state of its electron was found by a search that began in PBEsol, and a hydrogen-like model with a calculated band mass of 0.23 free-electron masses binds it by roughly 0.012 eV. No negative state was found to be stable in the gap (though the crossing (+1/−1) lies only 0.18 eV inside the conduction band).", "At a charge of +1, it has 1 As at 1.56 Å.", "At a charge of −1 it or the atoms near it can rearrange, but the best such structure that was found misses being stable by 0.37 eV where it comes nearest: it has 1 Zn at 1.78 Å and 1 Ba at 2.27 Å.", "The remaining notes are on the crystal's structure and ground state.", "At its size, the gap in r²SCAN is typically 20 to 40% too narrow, by our tests, and can be under half the real one."]}, "run_times": {"this_property": ["Our DFT code, r²SCAN single point, 5 runs: from 8 s (8 atoms, 64 k-points) to 46 s (49 atoms, 1 k-point, spin-polarised) on 4 vCPUs, summing to 2.0 min.", "Our DFT code, HSE06 single point (8 atoms, 147 k-points): 38 s on 16 vCPUs (AMD EPYC).", "Our DFT code, r²SCAN single point with band energies (8 atoms, 147 k-points, bands at 4 k-points): 7 s on 4 vCPUs (AMD EPYC).", "Our DFT code, r²SCAN DFPT Γ-point phonons, permittivity and Born charges with their ground state (8 atoms, 256 k-points, further k-points of its own for the field's response): 78 s on 16 vCPUs (AMD EPYC).", "pydefect, finite-size charge corrections, 10 runs: 2 to 3 s each on 4 vCPUs, summing to 21 s.", "Its runs, timed or not, include those on the perfect crystal, and any on an element, but not those behind its hull of competing phases."]}}